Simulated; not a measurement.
{"formula": "Yb2Ti2O7", "space_group": "Fd-3m", "property": "relaxed structure and ground state", "method": {"name": "vdW-DF2", "program": "VASP 6.6.1", "in_general": "The crystal is relaxed with density functional theory in VASP, a plane-wave PAW code, using vdW-DF2, a nonlocal van der Waals functional, with spin. DFT starts from a learned potential's guess (PET-MAD or PET-OMat) where that lies near the starting structure, and from the starting structure too where the guess goes far. A few collinear magnetic orders are tried wherever a moment survives, and the relaxation keeps the starting symmetry unless such an order lowers it. All this is at 0 K, for perfectly ordered crystals, without zero-point energy, spin–orbit coupling or a Hubbard U. VASP gives the energies, forces and stresses, and our own optimiser moves the atoms and the cell, with the stress corrected for the finite cutoff.", "caveats": ["The ground state's runs didn't search the filling of the open d or f shell, so a state of lower energy, perhaps with a gap, may have been missed."]}, "notes": ["Yb's 4f electrons are in the valence. Functionals often place such levels poorly, and we haven't tested vdW-DF2 on them."], "caution": "Some of these results are doubtful; see the notes after them.", "values": {"volume_Å3_per_atom": 12.33, "density_g_per_cm3": 6.78, "formation_energy_eV_per_atom": -3.384, "band_gap_eV": 0.0, "magnetic_order": "ferromagnetic", "net_spin_moment_μB_per_formula_unit": 1.99, "largest_atomic_spin_moment_μB": 0.78}, "structure": {"origin_choice": 2, "cell": {"a": 10.276}, "sites": [["Yb", "16c", 0, 0, 0], ["Ti", "16d", 0.5, 0.5, 0.5], ["O", "8a", 0.125, 0.125, 0.125], ["O", "48f", 0.4209, 0.125, 0.125]], "relaxed_in": "vdW-DF2", "starting_structure": "a measured one from the Crystallography Open Database", "before_relaxation": {"space_group": "Fd-3m", "origin_choice": 2, "cell": {"a": 10.034}, "sites": [["Yb", "16c", 0, 0, 0], ["Ti", "16d", 0.5, 0.5, 0.5], ["O", "8a", 0.125, 0.125, 0.125], ["O", "48f", 0.419, 0.125, 0.125]]}}, "measured": ["Measured at 293 K: a = 10.034 Å (Uno et al., Journal of the Ceramic Society of Japan 126, 341, 2018; COD 1549366). The relaxed volume is 7.4% larger. In the measured cell, the relaxed fractional coordinates put every atom within 0.02 Å of its measured place."], "notes_on_the_results": {"notes": ["Relaxed Yb₂Ti₂O₇: space group Fd-3m, 22 atoms in the primitive cell, 12.33 Å³ per atom, 6.78 g/cm³", "Neighbours: Yb has 8 O (2 at 2.22 and 6 at 2.53 Å, the nearest two 180° apart). Ti has 6 O at 1.99 Å [TiO₆ octahedron, angles 84 to 96°]. O1 has 4 Yb at 2.22 Å. O2 has 2 Ti at 1.99 Å (132° apart) and 2 Yb at 2.53 Å. The shortest Yb–Yb distance is 3.63 Å, Yb–Ti 3.63 Å and Ti–Ti 3.63 Å.", "Formation energy: −3.384 eV per atom, from fcc Yb (space group Fm-3m), hcp Ti (space group P6_3/mmc) and O₂ molecules.", "Magnetism: undecided, since the lowest states are too close to rank with confidence. One has opposed spins and no net moment, and the results here are for another, which is ferromagnetic, with a net moment of 1.99 μB per formula unit (μ₀M = 0.171 T). The moments within atomic spheres, whose radii are about 0.4 of each atom's shortest bond and so grow with it, are Yb 0.78, O1 0.10, O2 0.05 μB.", "This is the lowest state found from 14 collinear starts. On the structure relaxed from parallel spins, rougher runs with fewer k-points give the states these energies in meV per Yb, by the share of Yb–Yb pairs that are opposed: parallel, 0; 2/3 at 3.63 Å and 1/3 at 6.29 Å, +0.6; 1/3 at 3.63 Å and 2/3 at 6.29 Å, +0.8; 2/3 at 3.63 Å and 2/3 at 6.29 Å, +1.0. The list leaves out the state without moments, which lies at +198.", "Band gap (vdW-DF2): none, or under 0.05 eV, as the valence and conduction bands touch or nearly do. They are at most 0.01 eV apart, and the search goes no further. The density of states at the Fermi level, averaged over about 0.1 eV, is 0.40 per eV per atom. Its spin polarisation is 100%, in favour of the minority spin. It is a half-metal: the majority spin has a gap of 2.67 eV, with the Fermi level 0.17 eV above the gap's lower edge."]}, "run_times": {"this_calculation": ["VASP, vdW-DF2 single point, 18 runs: from 2.8 min (22 atoms, 3×3×3 k-mesh, spin-polarised, light settings) to 69 min (44 atoms, 32 k-points, spin-polarised, light settings) on 32 vCPUs, summing to 6.5 h.", "The learned potential PET-OMat, finite-difference Hessian to precondition DFT's relaxation (22 atoms): 8 s on 4 vCPUs (Intel Xeon).", "VASP, vdW-DF2 relaxation (22 atoms, 4×4×4 k-mesh, spin-polarised, 6 steps): 18 min on 32 vCPUs (Intel Xeon).", "VASP, vdW-DF2 single point with band energies (22 atoms, 6×6×6 k-mesh, bands at 38 k-points, spin-polarised): 28 min on 32 vCPUs (AMD EPYC).", "Together these used 232 vCPU-hours."]}}